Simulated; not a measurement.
{"formula": "MnPt", "space_group": "P4/mmm", "property": "relaxed structure and ground state", "method": {"name": "RPBE", "program": "dft", "in_general": "The crystal is relaxed with density functional theory in a plane-wave PAW code, using RPBE, a GGA functional, with spin. DFT starts from a learned potential's guess (PET-MAD or PET-OMat) where that lies near the starting structure, and from the starting structure too where the guess goes far. A few collinear magnetic orders are tried wherever a moment survives, and the relaxation keeps the starting symmetry unless such an order lowers it. All this is at 0 K, for perfectly ordered crystals, without zero-point energy, spin–orbit coupling, a Hubbard U or long-range dispersion forces."}, "structure": {"cell": {"a": 2.84, "c": 3.734}, "sites": [["Mn", "1a", 0, 0, 0], ["Pt", "1d", 0.5, 0.5, 0.5]], "relaxed_in": "RPBE", "starting_structure": "a measured one from the Crystallography Open Database", "before_relaxation": {"space_group": "P4/mmm", "cell": {"a": 2.83, "c": 3.66}, "sites": [["Mn", "1a", 0, 0, 0], ["Pt", "1d", 0.5, 0.5, 0.5]]}}, "values": {"volume_Å3_per_atom": 15.06, "density_g_per_cm3": 13.79, "formation_energy_eV_per_atom": -0.559, "band_gap_eV": 0.0, "magnetic_order": "antiferromagnetic", "net_spin_moment_μB_per_formula_unit": 0.0, "largest_atomic_spin_moment_μB": 3.8}, "measured": ["Measured at an unlisted temperature: a = 2.830 Å and c = 3.660 Å (Philosophical Magazine, Serie 8 10, 291, 1964; COD 1523307). The relaxed volume is 2.7% larger."], "notes_on_the_results": {"notes": ["Relaxed MnPt: space group P4/mmm, 2 atoms in the primitive cell, 15.06 Å³ per atom, 13.79 g/cm³", "Neighbours: Mn has 8 Pt at 2.74 Å and 4 Mn at 2.84 Å [cuboctahedron]. Pt has 8 Mn at 2.74 Å and 4 Pt at 2.84 Å [cuboctahedron].", "Formation energy: −0.559 eV per atom, from α-Mn (space group I-43m, taken as ferrimagnetic, unlike the real metal) and fcc Pt (space group Fm-3m).", "Magnetism: antiferromagnetic, with no net moment. Spins are opposed in all of the Mn–Mn pairs at 2.84 Å and in none at 3.73 Å. The spins form alternating (110) layers, 2.0 Å apart. The moments within atomic spheres, whose radii are about 0.4 of each atom's shortest bond and so grow with it, are Mn ±3.80 μB.", "This is the lowest state found from 20 collinear starts. On one structure from earlier in the search, far from the final one, rougher runs with fewer k-points give the states these energies in meV per Mn, by the share of Mn–Mn pairs that are opposed: this order (all at 2.84 Å and half at 3.32 Å), −154; all at 2.84 Å and none at 3.32 Å, −154; all at 2.84 Å and all at 3.32 Å, −114; half at 2.84 Å and half at 3.32 Å, −102; parallel, 0. With each relaxed and with the full k-points, this state lies 272 meV per Mn below parallel spins. The list leaves out further states, from −56 up.", "Band gap (RPBE): none, so it is a metal. Its electrons could fill whole bands, but these overlap the next by at least 1.72 eV. The density of states at the Fermi level, averaged over about 0.1 eV, is 0.12 per eV per atom."]}, "run_times": {"this_calculation": ["RPBE single point, 28 runs (spin-polarised): from 4 s (2 atoms, 288 k-points) to 11 s (8 atoms, 512 k-points, light settings) on 4 vCPUs (AMD EPYC), summing to 2.6 min.", "RPBE relaxation, 7 runs (spin-polarised): from 6 s (4 atoms, 600 k-points, 4 steps) to 24 s (4 atoms, 640 k-points, 13 steps) on 4 vCPUs (AMD EPYC), summing to 94 s.", "RPBE relaxation, 2 runs (4 atoms, 3,528 k-points, spin-polarised, 5 steps): 8 to 9 s each on 16 vCPUs (AMD EPYC).", "RPBE single point (2 atoms, 1,600 k-points, spin-polarised, light settings): 3 s on 4 vCPUs (AMD EPYC).", "RPBE single point with band energies (4 atoms, 3,528 k-points, bands at 326 k-points, spin-polarised): 14 s on 4 vCPUs (AMD EPYC).", "Together these used 23 vCPU-minutes."]}}